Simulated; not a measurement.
{"formula": "Y2Ni3Ru", "space_group": "R-3m", "property": "plasma frequency and Fermi velocity", "method": {"name": "r²SCAN", "program": "The DFT code and BoltzTraP2 26.3.1", "known_error": "In our tests on 28 metals, its plasma frequencies missed the measured ones by 13% in the median and were mostly too high, most of all in the magnets Fe and FeSn, at 1.7 and 2.6 times the measured."}, "notes": ["BoltzTraP2 interpolated the bands from 580 irreducible k-points. The sums over the Fermi surface are at 300 K, without spin–orbit coupling. The plasma frequency is Drude's, unscreened. All electrons are taken to have one mean free path λ, which isn't calculated. Correlations that make electrons heavier are left out."], "structure": {"cell": {"a": 5.042, "c": 12.816}, "sites": [["Y", "6c", 0, 0, 0.3758], ["Ni", "9d", 0.5, 0, 0.5], ["Ru", "3a", 0, 0, 0]], "relaxed_in": "r²SCAN", "starting_structure": "a calculated one from the Alexandria database"}, "values": {"plasma_frequency_eV": 3.38, "rms_fermi_velocity_1e5_m_per_s": 3.13, "resistivity_times_mean_free_path_1e-16_ohm_m2": 14.3, "lowest_plasma_frequency_eV": 3.26, "highest_plasma_frequency_eV": 3.61, "resistivity_times_mean_free_path_along_best_axis_1e-16_ohm_m2": 11.7, "resistivity_times_mean_free_path_along_worst_axis_1e-16_ohm_m2": 16.1}, "ground_state": {"method": "r²SCAN", "program": "dft", "energy_above_hull_meV_per_atom": 22, "magnetic_order": "none"}, "notes_on_the_results": {"notes": ["The plasma frequency is 3.26 eV in the ab plane and 3.61 along c, with a root mean square of 3.38. On their own k-mesh, these sums have 0.70 states per eV and atom at the Fermi level.", "The resistivity times λ is 16.1 × 10⁻¹⁶ Ω m² in the ab plane and 11.7 along c, with a harmonic mean of 14.3."]}, "run_times": {"this_property": ["r²SCAN single point with band energies, 4 runs (6 atoms, 8×8×8 k-mesh): from 10 s (bands at 85 k-points) to 24 s (bands at 320 k-points) on 4 vCPUs (AMD EPYC), summing to 69 s.", "r²SCAN single point with band energies (6 atoms, 8×8×8 k-mesh, bands at 580 k-points): 9 s on 16 vCPUs (AMD EPYC).", "BoltzTraP2, band interpolation and Boltzmann transport, 3 runs (6 atoms, 7 bands): from 5 s (85 irreducible k-points) to 6 s (580 irreducible k-points) on 4 vCPUs (AMD EPYC), summing to 16 s.", "Together these used 8.1 vCPU-minutes."]}}